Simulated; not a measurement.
{"formula": "Lu2Si2O7", "space_group": "P4_32_12", "property": "electronic permittivity and Born charges", "method": {"name": "HSE06 perturbation theory, with the ions held, on the structure from r²SCAN", "program": "dft", "known_error": "In our tests of HSE06 on 19 crystals without moments, the electronic permittivity was typically 2% from the measured one, and at worst 35% too low."}, "notes": ["The indices and the reflectance, at normal incidence, hold well below the gap and above the vibrations, and the polarisability is by Clausius and Mossotti's relation. A single permittivity is a mean over directions, and the single index and the reflectance follow from the mean electronic permittivity. The principal indices are listed lowest first, and the birefringence is their spread.", "Tensors have x along a and y in the plane of a and b, and a Born tensor is that of the atom at its site's listed position, with a row for each direction of the field. An element's sites are numbered in the structure's order.", "The structure's stability wasn't tested in HSE06.", "The remaining notes are on the crystal's structure and ground state.", "A real form can lie above another if it is made at high pressure or temperature. DFT can also misrank two forms, as r²SCAN puts rutile above anatase, and hcp Co above bcc.", "The gap in r²SCAN is typically 20 to 30% too narrow, by our tests."], "caution": "The crystal's structure or ground state is in some doubt; see the notes after the results.", "values": {"electronic_permittivity": 3.16, "refractive_index": 1.78, "principal_refractive_indices": [1.77, 1.782, 1.782], "birefringence": 0.013, "reflectance_below_the_gap": 0.078, "electronic_polarisability_Å3_per_formula_unit": 12.8, "electronic_permittivity_tensor": [[3.18, 0, 0], [0, 3.18, 0], [0, 0, 3.13]], "born_charges_e": [{"site": "Lu", "mean": 3.68, "tensor": [[3.54, 0.15, -0.09], [0.09, 3.92, 0.01], [-0.07, 0.01, 3.59]]}, {"site": "Si", "mean": 3.42, "tensor": [[3.78, 0.04, -0.04], [0.04, 2.98, -0.3], [0.12, -0.12, 3.5]]}, {"site": "O1", "mean": -1.9, "tensor": [[-1.35, -0.08, -0.2], [-0.08, -1.35, 0.2], [-0.18, 0.18, -2.99]]}, {"site": "O2", "mean": -2.02, "tensor": [[-2.62, -0.33, 0.17], [-0.25, -2.07, -0.01], [0.11, -0.04, -1.38]]}, {"site": "O3", "mean": -2.08, "tensor": [[-1.91, 0.3, 0.19], [0.38, -2.44, -0.1], [0.21, -0.12, -1.88]]}, {"site": "O4", "mean": -2.05, "tensor": [[-1.19, 0.03, -0.01], [0.06, -2.64, -0.31], [0.01, -0.29, -2.33]]}]}, "measured": ["Measured on Lu2Si2O7 (C2/m): refractive index 1.74 (Ce-doped)."], "structure": {"cell": {"a": 6.556, "c": 11.953}, "sites": [["Lu", "8b", 0.1247, 0.3523, 0.3841], ["Si", "8b", 0.0987, 0.1528, 0.8721], ["O", "4a", 0.185, 0.185, 0], ["O", "8b", 0.0286, 0.0684, 0.6248], ["O", "8b", 0.0535, 0.6649, 0.3238], ["O", "8b", 0.1385, 0.3058, 0.2017]], "relaxed_in": "r²SCAN", "starting_structure": "a measured one from the Crystallography Open Database"}, "ground_state": {"method": "r²SCAN", "program": "dft", "energy_above_hull_meV_per_atom": 9, "magnetic_order": "none"}, "notes_on_the_results": {"notes": ["The remaining notes are on the crystal's structure and ground state.", "The crystal lies 9 meV per atom above another structure of this formula, a measured one (COD 8100597) in space group C2/m."]}, "run_times": {"this_property": ["HSE06 single point (44 atoms, 8 k-points): 62 s on 16 vCPUs (AMD EPYC).", "HSE06 DFPT permittivity and Born charges with their ground state (44 atoms, 8 k-points): 10 min on 32 vCPUs (AMD EPYC).", "Together these used 5.6 vCPU-hours."]}}